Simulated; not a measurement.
{"formula": "K2CeAlSi4O12", "space_group": "C2/c", "property": "band gap", "method": {"name": "HSE06, without phonons or spin–orbit coupling", "program": "dft", "known_error": "We have no test on such magnets, and in our tests on 44 magnetic insulators of 3d metals HSE06 missed the measured gap by 0.7 eV on average."}, "notes": ["Coordinates of k are in the reciprocal axes of the conventional cell.", "The remaining notes are on the crystal's structure and ground state.", "r²SCAN+U can choose the wrong magnetic order, or give one to a crystal that really has none."], "caution": "The crystal's structure or ground state is in some doubt; see the notes after the results.", "values": {"band_gap_eV": 3.57, "gap_type": "direct", "valence_top_at": "Γ", "conduction_bottom_at": "Γ", "least_direct_gap_eV": 3.57, "sizes_of_the_largest_moments_within_atomic_spheres_μB": {"Ce": 0.94}}, "structure": {"cell": {"a": 26.852, "b": 7.381, "c": 14.95, "beta": 123.52}, "sites": [["K", "8f", 0.039, 0.2352, 0.4674], ["K", "8f", 0.1929, 0.0056, 0.9736], ["Ce", "8f", 0.2305, 0.2094, 0.7509], ["Al", "8f", 0.0714, 0.1848, 0.7294], ["Si", "8f", 0.0606, 0.2637, 0.9219], ["Si", "8f", 0.1174, 0.149, 0.1597], ["Si", "8f", 0.1577, 0.4818, 0.2915], ["Si", "8f", 0.162, 0.4655, 0.5025], ["O", "8f", 0.0091, 0.2997, 0.6272], ["O", "8f", 0.0719, 0.1452, 0.8444], ["O", "8f", 0.0749, 0.0198, 0.1763], ["O", "8f", 0.0887, 0.1426, 0.0307], ["O", "8f", 0.0926, 0.4611, 0.948], ["O", "8f", 0.1096, 0.3565, 0.1897], ["O", "8f", 0.1362, 0.3079, 0.7676], ["O", "8f", 0.1654, 0.4, 0.3997], ["O", "8f", 0.168, 0.2862, 0.5685], ["O", "8f", 0.1864, 0.0904, 0.2264], ["O", "8f", 0.2094, 0.3752, 0.0665], ["O", "8f", 0.2216, 0.4847, 0.3056]], "relaxed_in": "r²SCAN+U (U = 1 eV on Ce)", "starting_structure": "a calculated one from the Materials Project"}, "ground_state": {"method": "r²SCAN+U", "program": "dft", "energy_above_hull_meV_per_atom": 0, "band_gap_eV": 2.03, "magnetic_order": "ferromagnetic", "kind_of_order_is_decided_in_this_method": false}, "notes_on_the_results": {"notes": ["Both edges belong to the majority spin.", "The valence bands are as high at the zone-boundary point k = (1, 0, 0), to within 0.01 eV.", "The remaining notes are on the crystal's structure and ground state.", "The magnetic order is undecided, since the lowest states are too close to rank with confidence."]}, "run_times": {"this_property": ["HSE06 single point with band energies (80 atoms, 9 k-points, bands at 1 k-point, spin-polarised): 88 min on 32 vCPUs (AMD EPYC)."]}}